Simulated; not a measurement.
{"formula": "C8H20Cu4N2O18P4", "space_group": "P-1", "property": "orbital make-up of the electronic states", "method": {"name": "r²SCAN+rVV10, with Löwdin's projections of the states", "program": "our DFT code", "known_error": "In our tests on 61 crystals, our DFT code and VASP agreed within 0.05 eV on a centre and 1 point on a share nine times in ten, but another choice of orbitals often changes a share by 10 to 60% of itself, and typically moves a centre by 0.1 eV, or by 0.3 for an early metal's d and 0.7 for a metal's p."}, "notes": ["Our DFT code projects the states on free atoms' orbitals, made orthogonal by Löwdin's method, and our own script averages over energy, so counts and shares are approximate.", "A shell's centre is the mean energy of the middle 80% of its filled states, over all its element's atoms, and its marks are the means around their 10% and 90% points. Its count includes its share of the bonds, so a formally empty shell has one too.", "What a shell has below the lowest energy that is counted, as in the 2s bands of N, O and F, is left out, so its count can be short.", "Energies are from the valence-band top, and states are counted down to −12 eV. A shell may have gaps between its marks, so its centre is a mean and needn't be a level. Weight in a distant band can pull a mark far out, and the centre too.", "The shares of the highest filled and the lowest empty state are means over any states that are degenerate with them. Those within 0.3 eV can differ, since a flatter band nearby can outweigh that state.", "The rest of the states lies in shells that aren't named, such as most elements' outer s, or in no orbital, as between the atoms. Most metals' empty p shells aren't projected on, so their neighbours' counts and shares take in part of that weight.", "The remaining notes are on the crystal's structure and ground state.", "r²SCAN binds monovalent Cu in oxides too weakly against divalent Cu and the metal, by about 0.1 eV for each Cu atom in our test against measurement. So it makes Cu₂O unstable against CuO and Cu, though the real one is stable.", "Without a U, the gap in r²SCAN+rVV10 of a compound with moments on an open d shell can be several times too narrow.", "r²SCAN+rVV10 can choose the wrong magnetic order, or give one to a crystal that really has none."], "values": {"filled_shells": {"N 2p": {"electrons_per_atom": 3.2, "centre_eV": -5.42, "lower_mark_eV": -9.0, "upper_mark_eV": -2.4}, "H 1s": {"electrons_per_atom": 0.5, "centre_eV": -6.51, "lower_mark_eV": -9.8, "upper_mark_eV": -3.3}, "Cu 3d": {"electrons_per_atom": 9.2, "centre_eV": -2.11, "lower_mark_eV": -4.7, "upper_mark_eV": -0.7}, "C 2p": {"electrons_per_atom": 2.8, "centre_eV": -5.41, "lower_mark_eV": -9.1, "upper_mark_eV": -1.9}, "P 3p": {"electrons_per_atom": 1.3, "centre_eV": -5.93, "lower_mark_eV": -9.2, "upper_mark_eV": -2.7}, "O 2p": {"electrons_per_atom": 5.0, "centre_eV": -4.07, "lower_mark_eV": -7.9, "upper_mark_eV": -1.3}}, "shares_within_0.3_eV_of_the_valence_band_top_percent": {"Cu 3d": 66, "O 2p": 30, "N 2p": 1, "the rest": 3}, "shares_within_0.3_eV_of_the_conduction_band_bottom_percent": {"Cu 3d": 65, "O 2p": 22, "N 2p": 3, "P 3p": 1, "C 2p": 1, "H 1s": 1, "the rest": 7}, "shares_of_the_highest_filled_state_percent": {"Cu 3d": 65, "O 2p": 31, "the rest": 3}, "shares_of_the_lowest_empty_state_percent": {"Cu 3d": 67, "O 2p": 20, "N 2p": 2, "P 3p": 2, "C 2p": 1, "H 1s": 1, "the rest": 7}}, "structure": {"cell": {"a": 6.251, "b": 7.887, "c": 10.754, "alpha": 87.47, "beta": 88.65, "gamma": 83.53}, "sites": [["N", "2i", 0.009, 0.1427, 0.4234], ["H", "2i", 0.0219, 0.6738, 0.928], ["H", "2i", 0.1671, 0.9733, 0.7025], ["H", "2i", 0.1832, 0.2358, 0.561], ["H", "2i", 0.2125, 0.2649, 0.1149], ["H", "2i", 0.2622, 0.6858, 0.4254], ["H", "2i", 0.2758, 0.3389, 0.7996], ["H", "2i", 0.3748, 0.8646, 0.9021], ["H", "2i", 0.3757, 0.8651, 0.3555], ["H", "2i", 0.3703, 0.0687, 0.8927], ["H", "2i", 0.4607, 0.3115, 0.5728], ["Cu", "1a", 0, 0, 0], ["Cu", "1e", 0.5, 0.5, 0], ["Cu", "2i", 0.0092, 0.3581, 0.3195], ["C", "2i", 0.0952, 0.9851, 0.6115], ["C", "2i", 0.1037, 0.1291, 0.5339], ["C", "2i", 0.3978, 0.7263, 0.371], ["C", "2i", 0.4165, 0.64, 0.2474], ["P", "2i", 0.1613, 0.6751, 0.1632], ["P", "2i", 0.4866, 0.4078, 0.2728], ["O", "2i", 0.0069, 0.4095, 0.7559], ["O", "2i", 0.0633, 0.2405, 0.1253], ["O", "2i", 0.0923, 0.8649, 0.1462], ["O", "2i", 0.2068, 0.5873, 0.0388], ["O", "2i", 0.2986, 0.6185, 0.664], ["O", "2i", 0.3022, 0.9734, 0.9307], ["O", "2i", 0.3111, 0.3421, 0.3561], ["O", "2i", 0.4188, 0.2963, 0.8336], ["O", "2i", 0.4924, 0.3322, 0.1418]], "relaxed_in": "r²SCAN+rVV10", "starting_structure": "a measured one from the Crystallography Open Database"}, "ground_state": {"method": "r²SCAN+rVV10", "program": "our DFT code", "energy_above_hull_meV_per_atom": 198, "magnetic_order": "antiferromagnetic"}, "run_times": {"this_property": ["Our DFT code, r²SCAN+rVV10 single point with density of states (112 atoms, 3×3×3 k-mesh, 252-point k-mesh for the density of states, spin-polarised): 14 min on 16 vCPUs (AMD EPYC)."]}}